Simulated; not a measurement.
{"formula": "Hf6Zn6N", "space_group": "Fd-3m", "property": "Bader charges", "method": {"name": "r²SCAN, with Bader's analysis of the density", "program": "our DFT code", "known_error": "In our tests on over 100 crystals, our DFT code's and VASP's mean charges of an element differed by 0.01 e in the median, and by about 0.3 e at most, in perchlorates, where our DFT code's match a calculation with all the electrons."}, "notes": ["Sites are numbered by element in the order of the structure's list, and are given only where an element's atoms differ by 0.05 e or more.", "A Bader charge is not an oxidation state: in a salt it's usually smaller, and in an alloy it also counts how the atoms share the space.", "Our own script averages the atoms' charges, and gives any maximum of the density on a bond between two like atoms of a non-metal or metalloid to those atoms.", "Electrons between the atoms, as in an electride, count as an atom's unless the density has a maximum there.", "The values leave out spin–orbit coupling."], "caution": "The crystal's structure or ground state is in some doubt; see the notes after the results.", "values": {"mean_charges_e": {"Hf": 0.99, "Zn": -0.67, "N": -1.95}, "charges_of_unlike_sites_e": {"Zn1": -0.57, "Zn2": -0.72}, "mean_basin_volumes_Å3": {"Hf": 17.0, "Zn": 16.2, "N": 11.9}}, "structure": {"origin_choice": 2, "cell": {"a": 11.902}, "sites": [["Hf", "48f", 0.4347, 0.125, 0.125], ["Zn", "16c", 0, 0, 0], ["Zn", "32e", 0.2065, 0.2065, 0.2065], ["N", "8b", 0.375, 0.375, 0.375]], "relaxed_in": "r²SCAN", "starting_structure": "a calculated one from the Materials Project"}, "ground_state": {"method": "r²SCAN", "program": "our DFT code", "energy_above_hull_meV_per_atom": 0, "magnetic_order": "ferromagnetic", "kind_of_order_is_decided_in_this_method": false}, "notes_on_the_results": {"notes": ["The remaining notes are on the crystal's structure and ground state.", "The magnetic order is undecided, since the lowest states are too close to rank with confidence. DFT often gives a metal weak moments that the real one lacks, so this one's may not be real."]}, "run_times": {"this_property": ["Our DFT code, r²SCAN single point with Bader charges (26 atoms, 6×6×6 k-mesh, spin-polarised): 77 s on 16 vCPUs (Intel Xeon)."]}}